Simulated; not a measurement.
{"formula": "MnFe2Ge3", "space_group": "Cmmm", "property": "magnetic ground state among collinear orders", "method": {"name": "r²SCAN", "program": "dft", "known_error": "On metals of V to Ni other than oxides and halides in our tests, it told rightly whether a magnet has a net moment or is an antiferromagnet in 82 of 96, made strong magnets' net moments 14% too large on average, and gave moments to 13 of 22 that have no magnetic order. Its competing phases and elements may have used one too. Put on one zero, their energies agreed within 0.13 meV per atom in nine of ten, but about one magnetic run in fifty ended in another state."}, "notes": ["The moments are spins alone, and a site's is that within a sphere whose radius is about 0.4 of its atom's shortest bond.", "A label such as Ge1 counts that element's sites, in the structure's order.", "r²SCAN puts the magnetic metals Cr, Fe and Co too low in energy beside many of their compounds, so one that has been made can seem unstable, most of all where that element is among its competing phases.", "r²SCAN can give a metal moments that are too large, or that the real one lacks, and can choose the wrong order."], "caution": "Some of these results are doubtful; see the notes after them.", "structure": {"cell": {"a": 4.949, "b": 8.704, "c": 4.101}, "sites": [["Mn", "2a", 0, 0, 0], ["Fe", "4e", 0.25, 0.25, 0], ["Ge", "2b", 0.5, 0, 0], ["Ge", "4j", 0, 0.1671, 0.5]], "relaxed_in": "r²SCAN", "starting_structure": "a calculated one from the Open Quantum Materials Database"}, "values": {"magnetic_order": "antiferromagnetic", "kind_of_order_is_decided_in_this_method": true, "net_moment_μB_per_formula_unit": 0.0, "site_moments_μB": {"Mn": [2.52, -2.52], "Fe": [2.14, -2.14], "Ge1": [0.18, -0.18]}, "list_of_orders": [{"order": "the ground state's order (spins opposed in none of the Fe–Fe pairs at 2.49 Å, none of the Fe–Mn pairs at 2.50 Å, all of the Mn–Mn pairs at 4.10 Å and none of the Fe–Fe pairs at 4.34 Å)", "energy_meV_per_magnetic_atom": -6.6}, {"order": "parallel spins", "energy_meV_per_magnetic_atom": 0}, {"order": "spins opposed in none of the Fe–Fe pairs at 2.49 Å, half of the Fe–Mn pairs at 2.50 Å, all of the Mn–Mn pairs at 4.10 Å and all of the Fe–Fe pairs at 4.34 Å", "energy_meV_per_magnetic_atom": 63}, {"order": "spins opposed in all of the Fe–Fe pairs at 2.49 Å, half of the Fe–Mn pairs at 2.50 Å, all of the Mn–Mn pairs at 4.10 Å and all of the Fe–Fe pairs at 4.34 Å", "energy_meV_per_magnetic_atom": 185}, {"order": "Fe opposed to Mn (spins opposed in none of the Fe–Fe pairs at 2.49 Å, all of the Fe–Mn pairs at 2.50 Å, none of the Mn–Mn pairs at 4.10 Å and none of the Fe–Fe pairs at 4.34 Å) (3.1 μB on Mn and 1.5 μB on Fe)", "energy_meV_per_magnetic_atom": 226}]}, "ground_state": {"method": "r²SCAN", "program": "dft", "energy_above_hull_meV_per_atom": 54}, "notes_on_the_results": {"notes": ["By their coarse meshes of k-points, the list's energies can be several meV off.", "Spins are parallel out to 2.50 Å, and opposed in all of the Fe–Fe pairs at 4.10 Å and in all of the Mn–Mn pairs at 4.10 Å. The spins form alternating (001) layers, 4.1 Å apart.", "This is the lowest state found from 16 collinear starts. The list's distances and energies, per Mn or Fe atom, are from rougher runs with fewer k-points, on the structure relaxed from parallel spins. With the two compared states relaxed and with the full k-points, this state lies 8.1 meV per Mn or Fe atom below parallel spins. The list leaves out further states, from +98 up."]}}